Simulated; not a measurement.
{"material": "amorphous SiO₂/largely crystalline HfO₂ with an oxide layer of 50% Ca and 50% Ga", "family": "dipole layers between amorphous silica and largely crystalline hafnia", "design": {"dopant": "Ca", "codopant": "Ga", "share": 50}, "added_cations_1e14_per_cm2": {"Ca": 3.63, "Ga": 3.63}, "method": "Learned potentials made this structure. NEP89 quenched the two films, and PET-MAD relaxed them, and then, with every mass set to 25 u, melted the middle of the stack at 5000 K, held it at 3200 K for 4.5 ps, cooled it to 1400 K in 9 ps and then to 100 K, and relaxed it. r²SCAN at 500 eV (PAW, Γ point, dipole correction) then relaxed it for up to 12 steps, towards 0.12 eV/Å. Atoms tagged 0 stayed where the potentials put them, and those tagged 2 moved as one body. The undoped stacks' and crystalline oxides' values were calculated beforehand in the DFT code, with the same PAW files. A threshold shift is the vacuum step of a blank, which is the same stack with a layer of HfO₂, less this stack's.", "check_against_measurements": "This method missed its check: for six elements, differences between mean shifts were 0.32 V off, where 0.25 was allowed and predicting no change gives 0.44. That supports a large change's direction, and not its size. The other quantities are unchecked. No measured shift was compared for Ca. No measured shift was compared for Ga.", "limits": "There is no silicon channel, gate metal or fixed charge, and the layer was put at the interface by hand. The potentials have no explicit long-range electrostatics. PET-MAD's energies favour large dipoles more than r²SCAN's do, so it probably exaggerates differences between layers. The slab's free faces can set its gap. The melt's height is fixed by an assumed volume for each oxide, which the added thickness mostly repeats.", "note": "This is one small glass. Its step scatters from glass to glass by 0.6 to 1.2 V, depending on the layer, so only the mean of many is a prediction. A state's shares are as the DFT code divides it among the atoms, and another division would give other shares.", "zero_of_the_shifts": "The blank only adds HfO₂ to HfO₂, which should shift nothing, yet its vacuum step lies 0.26 ± 0.05 V from that of the stack with no layer, for an unknown cause. So the zero of these shifts is unsure by about that much, and those from the blank were mostly more negative than the measured ones.", "threshold_shift_of_all_cells_V": {"mean": -0.454, "standard_error": 0.081, "cells": 127, "mean_from_the_stack_with_no_layer": -0.193}, "r2SCAN": {"vacuum_step_hafnia_less_silica_eV": -1.719, "slab_gap_eV": 3.821, "highest_filled_state_shares": {"O": 0.92, "Si": 0.0, "Hf": 0.06, "Ga": 0.0, "Ca": 0.01}, "lowest_empty_state_shares": {"O": 0.5, "Si": 0.02, "Hf": 0.14, "Ga": 0.34, "Ca": 0.01}, "threshold_shift_V": 0.331, "largest_force_left_eV_per_angstrom": 0.07, "dopants": {"Ca": {"effective_coordination_number": 4.89, "oxygen_bond_angstrom": 2.375, "share_of_its_oxygens_on_Si": 0.44, "share_of_its_oxygens_on_Hf": 0.56}, "Ga": {"effective_coordination_number": 3.9, "oxygen_bond_angstrom": 1.875, "share_of_its_oxygens_on_Si": 0.31, "share_of_its_oxygens_on_Hf": 0.62}}, "Si_O_Si_bridges": 45, "oxygens_on_one_Si": 7, "O_O_bonds": 0}, "structure_from_the_learned_potentials": {"cell_angstrom": [10.5, 10.5, 29.0], "elements": "O O O Si O O Si Si O O O O O O Si O O Si Si O O O Si O O Si Si Si Si O O O Si Si O O O O O O O O O Si O Si O O O O O O Si Si Si O Si O Si O Si O O Si O Si Si O O O O O O O Hf O O O Hf O O O Hf O O O O Hf Hf Hf O Hf Hf Hf O Hf Hf O Hf O Hf Hf O O O Hf Hf O O O O O Hf O O O Hf O O O Hf Hf O Hf O Hf Hf O O O O O O O O O Hf O O O O O O O Ga O Ca Ca O O O O Ga Ga O Ca O O Ga O O Ca", "tags": "001010111011001110000110000011110101011110001100110011000111111100001100212122211211121222112121112111212212211112122212222121111112221122221212111111111111111111", "positions_angstrom": [[1.993, 1.491, 9.075], [4.124, 2.274, 7.678], [2.134, 7.838, 12.366], [9.264, 4.665, 6.154], [7.253, 7.876, 12.208], [5.684, 2.677, 5.647], [4.699, 10.09, 9.804], [3.095, 3.103, 13.059], [8.736, 8.91, 10.272], [8.797, 4.752, 7.709], [5.431, 8.194, 16.114], [1.294, 5.82, 9.975], [2.145, 7.383, 8.139], [10.11, 0.345, 8.831], [6.643, 4.86, 10.962], [7.122, 4.57, 19.039], [2.964, 3.653, 10.009], [0.971, 0.713, 8.068], [4.201, 2.12, 6.073], [4.209, 0.537, 5.71], [8.827, 8.846, 6.164], [4.084, 2.009, 12.232], [8.678, 10.368, 9.501], [0.707, 1.694, 6.785], [6.186, 9.282, 6.143], [2.077, 8.446, 6.906], [9.853, 7.606, 6.474], [4.667, 9.713, 6.531], [5.605, 1.892, 11.581], [4.722, 7.924, 12.893], [8.193, 4.885, 11.541], [6.74, 4.762, 9.34], [0.854, 7.152, 9.103], [9.266, 3.664, 11.234], [7.365, 2.613, 7.778], [5.981, 3.455, 11.403], [4.688, 10.034, 8.12], [3.335, 10.165, 10.668], [10.018, 7.855, 12.338], [0.828, 8.364, 10.134], [0.889, 10.163, 12.076], [10.065, 7.369, 8.1], [2.804, 2.816, 5.5], [7.881, 3.848, 8.695], [5.47, 1.004, 10.226], [8.27, 1.039, 12.554], [1.689, 9.894, 7.51], [1.978, 3.761, 7.776], [0.357, 3.95, 11.32], [5.703, 6.123, 11.269], [3.549, 8.567, 6.23], [7.71, 10.076, 8.167], [3.234, 8.266, 13.521], [1.809, 4.525, 10.82], [2.926, 2.761, 8.645], [8.186, 3.61, 5.481], [1.425, 3.113, 6.391], [5.482, 8.74, 10.397], [8.628, 8.629, 11.864], [8.685, 9.944, 12.788], [5.738, 7.718, 11.645], [9.085, 2.529, 12.367], [8.259, 0.832, 10.738], [0.879, 8.608, 11.711], [9.304, 6.249, 5.737], [7.235, 2.443, 6.155], [7.643, 9.903, 6.556], [7.726, 0.898, 5.865], [8.913, 3.207, 9.744], [2.615, 4.482, 12.275], [0.268, 4.088, 5.821], [0.856, 7.983, 5.922], [8.295, 4.86, 23.466], [9.135, 8.428, 19.394], [1.751, 3.107, 23.09], [7.096, 1.69, 18.994], [8.293, 1.36, 23.462], [0.28, 10.108, 21.705], [9.666, 8.357, 21.992], [2.234, 2.344, 17.431], [6.617, 1.241, 12.66], [0.278, 3.109, 21.703], [4.948, 8.302, 18.097], [9.001, 0.298, 17.44], [9.458, 4.95, 19.908], [3.002, 10.115, 21.507], [4.241, 1.282, 19.849], [1.752, 10.108, 23.093], [1.752, 6.606, 23.086], [7.002, 6.607, 23.094], [8.702, 1.223, 14.282], [2.977, 2.974, 19.277], [4.418, 8.36, 21.989], [2.524, 10.0, 19.486], [3.046, 8.36, 23.459], [8.2, 10.337, 19.223], [8.194, 6.47, 19.287], [6.272, 6.955, 18.868], [6.999, 3.107, 23.091], [3.825, 10.067, 17.892], [8.522, 3.174, 19.379], [7.384, 6.875, 15.844], [0.603, 1.359, 23.519], [4.709, 3.122, 17.983], [3.046, 4.857, 23.457], [9.666, 1.358, 21.991], [0.482, 1.44, 17.9], [5.855, 8.361, 23.519], [5.528, 3.107, 21.701], [5.365, 0.841, 16.084], [9.515, 1.352, 19.818], [9.868, 3.271, 17.833], [5.341, 1.135, 18.14], [3.004, 6.609, 21.503], [3.766, 6.529, 17.847], [5.53, 6.609, 21.704], [4.413, 1.357, 21.991], [0.605, 4.86, 23.516], [1.886, 1.987, 13.205], [8.254, 10.108, 21.508], [7.001, 10.108, 23.091], [9.664, 4.858, 21.992], [8.296, 8.358, 23.464], [5.392, 5.062, 18.21], [0.605, 8.355, 23.517], [2.451, 6.46, 19.412], [9.409, 10.294, 15.54], [4.092, 4.873, 19.875], [0.798, 6.57, 18.008], [1.666, 1.406, 19.665], [10.314, 8.555, 16.089], [8.252, 6.608, 21.508], [0.28, 6.607, 21.697], [5.854, 4.858, 23.516], [6.419, 9.774, 18.443], [1.513, 8.233, 19.684], [4.417, 4.858, 21.987], [5.852, 1.357, 23.517], [2.999, 3.103, 21.504], [3.045, 1.359, 23.467], [4.035, 8.367, 19.902], [8.25, 3.111, 21.507], [0.971, 9.998, 18.104], [5.532, 10.109, 21.698], [0.531, 4.774, 17.474], [2.782, 7.355, 14.752], [0.234, 6.803, 14.681], [2.963, 1.276, 15.474], [7.709, 9.064, 15.386], [3.624, 3.43, 14.517], [3.212, 9.911, 13.749], [8.58, 6.546, 17.385], [2.575, 0.392, 12.218], [6.091, 9.804, 15.592], [1.71, 4.544, 18.975], [3.397, 5.426, 15.564], [8.556, 6.183, 14.588], [0.503, 1.107, 15.828], [0.177, 8.309, 17.958], [0.937, 4.773, 15.699], [5.896, 5.504, 16.336], [10.423, 2.808, 14.368]]}, "structure_after_r2SCAN": {"cell_angstrom": [10.5, 10.5, 29.0], "elements": "O O O Si O O Si Si O O O O O O Si O O Si Si O O O Si O O Si Si Si Si O O O Si Si O O O O O O O O O Si O Si O O O O O O Si Si Si O Si O Si O Si O O Si O Si Si O O O O O O O Hf O O O Hf O O O Hf O O O O Hf Hf Hf O Hf Hf Hf O Hf Hf O Hf O Hf Hf O O O Hf Hf O O O O O Hf O O O Hf O O O Hf Hf O Hf O Hf Hf O O O O O O O O O Hf O O O O O O O Ga O Ca Ca O O O O Ga Ga O Ca O O Ga O O Ca", "tags": "001010111011001110000110000011110101011110001100110011000111111100001100212122211211121222112121112111212212211112122212222121111112221122221212111111111111111111", "positions_angstrom": [[1.993, 1.491, 9.075], [4.124, 2.274, 7.678], [2.128, 7.829, 12.276], [9.264, 4.665, 6.154], [7.237, 7.936, 12.211], [5.684, 2.677, 5.647], [4.714, 10.084, 9.772], [3.124, 3.088, 12.939], [8.715, 8.911, 10.25], [8.797, 4.752, 7.709], [5.498, 8.126, 15.674], [1.289, 5.836, 9.979], [2.145, 7.383, 8.139], [10.11, 0.345, 8.831], [6.666, 4.865, 10.936], [7.214, 4.467, 18.577], [2.962, 3.662, 10.003], [0.971, 0.713, 8.068], [4.201, 2.12, 6.073], [4.209, 0.537, 5.71], [8.827, 8.846, 6.164], [4.096, 2.013, 12.092], [8.678, 10.369, 9.48], [0.707, 1.694, 6.785], [6.186, 9.282, 6.143], [2.077, 8.446, 6.906], [9.853, 7.606, 6.474], [4.667, 9.713, 6.531], [5.629, 1.883, 11.513], [4.706, 7.923, 12.814], [8.22, 4.936, 11.478], [6.734, 4.765, 9.317], [0.854, 7.152, 9.103], [9.28, 3.705, 11.204], [7.365, 2.613, 7.778], [6.051, 3.441, 11.382], [4.688, 10.034, 8.12], [3.338, 10.148, 10.602], [10.02, 7.854, 12.281], [0.813, 8.398, 10.085], [0.871, 10.164, 12.041], [10.065, 7.369, 8.1], [2.804, 2.816, 5.5], [7.881, 3.848, 8.695], [5.495, 0.994, 10.163], [8.262, 1.067, 12.497], [1.689, 9.894, 7.51], [1.978, 3.761, 7.776], [0.37, 3.986, 11.333], [5.73, 6.125, 11.26], [3.549, 8.567, 6.23], [7.71, 10.076, 8.167], [3.224, 8.284, 13.426], [1.82, 4.546, 10.81], [2.926, 2.761, 8.645], [8.186, 3.61, 5.481], [1.425, 3.113, 6.391], [5.501, 8.733, 10.347], [8.632, 8.634, 11.836], [8.763, 9.97, 12.746], [5.746, 7.725, 11.596], [9.058, 2.559, 12.303], [8.257, 0.836, 10.711], [0.872, 8.619, 11.657], [9.304, 6.249, 5.737], [7.235, 2.443, 6.155], [7.643, 9.903, 6.556], [7.726, 0.898, 5.865], [8.937, 3.218, 9.724], [2.651, 4.528, 12.25], [0.268, 4.088, 5.821], [0.856, 7.983, 5.922], [8.377, 4.756, 23.024], [9.236, 8.317, 18.998], [1.833, 3.003, 22.648], [7.194, 1.578, 18.583], [8.375, 1.256, 23.02], [0.361, 10.004, 21.263], [9.748, 8.253, 21.549], [2.251, 2.307, 17.062], [6.6, 1.182, 12.597], [0.359, 3.005, 21.261], [5.033, 8.206, 17.641], [9.11, 0.152, 17.055], [9.538, 4.84, 19.469], [3.084, 10.011, 21.065], [4.33, 1.173, 19.415], [1.834, 10.004, 22.65], [1.834, 6.502, 22.644], [7.084, 6.504, 22.652], [8.645, 1.264, 14.194], [3.07, 2.877, 18.854], [4.5, 8.256, 21.546], [2.641, 9.909, 19.049], [3.128, 8.256, 23.016], [8.278, 10.22, 18.802], [8.276, 6.363, 18.85], [6.365, 6.859, 18.408], [7.08, 3.003, 22.649], [3.918, 9.989, 17.438], [8.596, 3.072, 18.942], [7.471, 6.778, 15.442], [0.685, 1.255, 23.076], [4.791, 3.012, 17.553], [3.128, 4.753, 23.015], [9.747, 1.254, 21.549], [0.538, 1.316, 17.545], [5.936, 8.258, 23.077], [5.61, 3.003, 21.258], [5.51, 0.767, 15.688], [9.608, 1.251, 19.385], [9.93, 3.157, 17.393], [5.458, 1.044, 17.717], [3.086, 6.506, 21.06], [3.863, 6.423, 17.416], [5.612, 6.506, 21.262], [4.495, 1.253, 21.549], [0.687, 4.757, 23.074], [1.889, 2.008, 13.017], [8.335, 10.004, 21.065], [7.083, 10.004, 22.649], [9.746, 4.754, 21.549], [8.378, 8.254, 23.022], [5.482, 4.954, 17.765], [0.687, 8.251, 23.075], [2.554, 6.364, 18.986], [9.524, 10.181, 15.133], [4.192, 4.772, 19.438], [0.913, 6.46, 17.603], [1.762, 1.297, 19.266], [10.417, 8.454, 15.734], [8.334, 6.504, 21.066], [0.362, 6.503, 21.255], [5.936, 4.754, 23.073], [6.507, 9.663, 18.026], [1.607, 8.137, 19.26], [4.499, 4.754, 21.544], [5.934, 1.253, 23.075], [3.081, 3.0, 21.062], [3.126, 1.256, 23.024], [4.126, 8.269, 19.453], [8.332, 3.008, 21.065], [1.1, 9.897, 17.686], [5.614, 10.005, 21.256], [0.618, 4.656, 17.128], [2.766, 7.381, 14.649], [0.321, 6.676, 14.42], [3.048, 1.167, 15.241], [7.821, 8.931, 15.087], [3.714, 3.336, 14.378], [3.211, 9.921, 13.608], [8.694, 6.438, 16.965], [2.554, 0.413, 12.089], [6.218, 9.728, 15.189], [1.778, 4.448, 18.638], [3.516, 5.412, 15.203], [8.64, 6.058, 14.213], [0.59, 0.977, 15.474], [0.3, 8.204, 17.574], [0.998, 4.658, 15.351], [5.965, 5.41, 15.899], [10.428, 2.818, 14.26]]}, "run_times": ["melt and quench of 2 cells with the learned potential PET-MAD, 64 runs (162 atoms): 1,924 to 5,153 s each on 4 vCPUs (AMD EPYC, Intel Xeon).", "r²SCAN relaxation, 127 runs (162 atoms): 104 to 951 s each on 16 vCPUs (AMD EPYC, Intel Xeon).", "HSE06 single point, 4 runs (162 atoms): 453 to 1,264 s each on 16 vCPUs (AMD EPYC, Intel Xeon)."]}